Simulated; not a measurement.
{"formula": "SrBi6O4(PO4)4", "space_group": "P-1", "property": "point defect", "of": {"defect": "Sr vacancy"}, "method": {"name": "HSE06 supercell at one k-point, with the atoms held where r²SCAN left them after a search in PBEsol, and corrected for its size", "program": "VASP 6.6.1, with our DFT code for the band gap and the permittivities, and pydefect 0.10.1 for the correction", "known_error": "This sort of defect wasn't checked systematically, but donors' levels deeper than 0.1 eV were 0.3 eV from measured ones on average, and anion vacancies' 0.5 eV; it binds localised holes less deeply than our study in r²SCAN, by up to 2 eV in the widest gaps."}, "notes": ["Charges from +4 to −2 were calculated, in a supercell of 93 atoms whose images lie 10.1 Å apart. There, at one mean-value k-point, away from Γ, VASP relaxed 43 defect structures with PBEsol, and then, with r²SCAN, the best at each charge that the defect held. A relaxation stops, often at its first step in the second functional, once it is predicted to gain under 4 meV more in the first or 8 meV in the second, and that gain is counted. One that runs out of steps may have up to 50 meV left. The size correction (after Kumagai and Oba) uses a static permittivity of 17 to 58 by axis.", "At a charge of 0 or above, the vacancy's holes can bond the anions around it in many ways. So further starting structures brought those anions together, or moved one towards the empty site. The most promising new structures, if any, were also relaxed in r²SCAN, and count where it finds them clearly lower. A still lower one isn't ruled out.", "Only the nearest neighbours are listed, so longer bonds may be left out.", "In such a compound of Bi, HSE06's gap may be too wide as well as too narrow, and the levels' depths err with it.", "The remaining notes are on the crystal's structure and ground state.", "With spin–orbit coupling a gap in r²SCAN is usually too narrow, so it needn't be nearer the real one than the gap without."], "caution": "Some of these results are doubtful; see the notes after them.", "structure": {"cell": {"a": 6.979, "b": 7.625, "c": 9.215, "alpha": 107.25, "beta": 93.22, "gamma": 112.18}, "sites": [["Sr", "1a", 0, 0, 0], ["Bi", "2i", 0.1941, 0.6954, 0.6731], ["Bi", "2i", 0.3322, 0.1262, 0.5102], ["Bi", "2i", 0.4352, 0.7892, 0.0837], ["P", "2i", 0.0475, 0.2684, 0.7581], ["P", "2i", 0.3456, 0.3982, 0.2576], ["O", "2i", 0.0477, 0.7891, 0.4142], ["O", "2i", 0.1228, 0.8269, 0.1556], ["O", "2i", 0.1288, 0.261, 0.2782], ["O", "2i", 0.1493, 0.5005, 0.8333], ["O", "2i", 0.2123, 0.1779, 0.76], ["O", "2i", 0.3226, 0.9057, 0.9011], ["O", "2i", 0.353, 0.3261, 0.0844], ["O", "2i", 0.3737, 0.6196, 0.314], ["O", "2i", 0.4449, 0.9702, 0.6343], ["O", "2i", 0.4805, 0.6218, 0.6457]], "relaxed_in": "r²SCAN", "starting_structure": "a measured one from the Crystallography Open Database"}, "values": {"host_band_gap_eV": 4.93, "stable_charges": null, "transition_levels": [{"charges": "+2/0", "above_valence_band_eV": null, "below_conduction_band_eV": null}, {"charges": "0/-2", "above_valence_band_eV": null, "below_conduction_band_eV": null}]}, "ground_state": {"method": "r²SCAN", "program": "our DFT code", "energy_above_hull_meV_per_atom": 0, "magnetic_order": "none"}, "notes_on_the_results": {"notes": ["VASP then ran HSE06 on five of the defect's structures and on the perfect cell, with the atoms held. Those are the states that were stable in r²SCAN or might become so, and the hybrid hasn't tested any other charge. The valence-band top is the perfect cell's highest level, moved by r²SCAN's step from its k-point to the true top, and the gap of 4.9 eV is HSE06's by our DFT code. These values leave out spin–orbit coupling, which narrows the ground state's gap by 0.55 eV.", "As the Fermi level rises through the gap, the defect's charge seems to go from +2 to 0, then −2. (+2/0) isn't settled, and came out 0.55 eV above the valence-band top and 4.38 eV below the conduction-band bottom. It takes more than one electron at once, but there the charge +1 lies 0.01 eV higher, so near that a negative U isn't shown. (0/−2) isn't settled: at a charge of −1, the study in r²SCAN, with self-interaction taken out, traps its hole, and the hybrid binds it less than that study does, and by under 0.6 eV if at all, on a structure from that study. Whatever that state's energy, the charges 0 and −2 cross 0.84 eV above the valence-band top and 4.09 eV below the conduction-band bottom. The charge of 0 may not be stable at all, since the state at a charge of −1 may lie lower.", "Counting from the valence-band top, the study from r²SCAN's energies, in the same gap, has (+2/+1) at 0.49 eV; (+1/−1) unsettled at 0.50 eV; (−1/−2) at 1.04 eV. That study's energy at a charge of −1 isn't plain r²SCAN's, whose self-interaction tends to spread a carrier. The trapped hole's energy is taken from its orbital, as calculated in the same structure without that carrier.", "At a charge of −2, its 8 nearest O (at first 2.52 to 2.74 Å away) move about 0.1 Å outwards. At a charge of 0, one O atom nearby moves 2.1 Å towards the site, and then has 1 P at 1.51 Å, while one other O atom moves 1.9 Å, and two O have formed a bond of 1.50 Å. At a charge of +2, one O atom nearby moves 2.5 Å, into the empty site, and then has 2 O at 1.47 Å.", "At a charge of +1, HSE06 leaves a force of 1.1 eV/Å, net of any in the perfect cell, on an atom of a localised state that misses being stable by 0.01 eV, so that state might gain up to some tenths of an eV by relaxing. With self-interaction taken out, the study in r²SCAN traps a hole 1.04 eV from the valence-band top, at a charge of −1. Methods can differ by half an eV or more on such a carrier, even on one structure.", "These further numbers aren't settled. A state at a charge of −1 isn't counted, since a carrier is bound less than in r²SCAN with its self-interaction taken out. If it is counted, then by HSE06's own states, at +2, +1, 0, −1 and −2, the metastable (−1/−2) lies 0.38 eV above the valence-band top.", "The study in r²SCAN has these doubts, which the hybrid hasn't tested. With the Fermi level at the valence-band top, Bi on Sr's site and a distant vacancy of Bi together cost 2.7 eV less, so there this vacancy may turn into such a pair.", "The remaining notes are on the crystal's structure and ground state.", "Without spin–orbit coupling, a wide gap in r²SCAN of an oxide of Bi is typically within about 10% of the measured edge of absorption."]}, "run_times": {"this_property": ["Our DFT code, r²SCAN single point (31 atoms, 24 k-points): 7 s on 16 vCPUs (AMD EPYC).", "Our DFT code, HSE06 single point with band energies (31 atoms, 18 k-points, bands at 4 k-points): 3.6 min on 16 vCPUs (AMD EPYC).", "Our DFT code, r²SCAN single point with band energies (31 atoms, 60 k-points, bands at 4 k-points): 19 s on 16 vCPUs (AMD EPYC).", "Our DFT code, r²SCAN DFPT Γ-point phonons, permittivity and Born charges with their ground state (31 atoms, 24 k-points, further k-points of its own for the field's response): 2.0 min on 16 vCPUs (AMD EPYC).", "pydefect, finite-size charge corrections, 50 runs: 2 to 6 s each on 4 vCPUs, summing to 2.2 min.", "Its runs, timed or not, include those on the perfect crystal, and the semilocal search for the defect's structures."]}}